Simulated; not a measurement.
{"formula": "YNi4Zn", "space_group": "F-43m", "property": "orbital make-up of the electronic states", "method": {"name": "r²SCAN, with Löwdin's projections of the states", "program": "our DFT code", "known_error": "In our tests on 61 crystals, our DFT code and VASP agreed within 0.05 eV on a centre and 1 point on a share nine times in ten, but another choice of orbitals often changes a share by 10 to 60% of itself, and typically moves a centre by 0.1 eV, or by 0.3 for an early metal's d and 0.7 for a metal's p."}, "notes": ["Our DFT code projects the states on free atoms' orbitals, made orthogonal by Löwdin's method, and our own script averages over energy, so counts and shares are approximate.", "A shell's centre is the mean energy of the middle 80% of its filled states, over all its element's atoms, and its marks are the means around their 10% and 90% points. Its count includes its share of the bonds, so a formally empty shell has one too.", "In our tests against measurement (in arXiv:1505.05245 and arXiv:2007.11150), r²SCAN put the d states of Zn and Cd 1.6 to 3.2 eV too high.", "Energies are from the Fermi level, and states are counted down to −12 eV, or −17 for Y 4d and Zn 3d. A shell may have gaps between its marks, so its centre is a mean and needn't be a level. Weight in a distant band can pull a mark far out, and the centre too.", "Densities of states are of both spins, and are converged to about 5%, except beside narrow peaks and in dips. Those at the Fermi level are averaged over about 0.1 eV, so beside a steep edge they take in its tail.", "The rest of the states lies in shells that aren't named, such as most elements' outer s, or in no orbital, as between the atoms. Most metals' empty p shells aren't projected on, so their neighbours' counts and shares take in part of that weight.", "The d shell of Y is wide enough to take in part of the neighbours' states, so its weight in the filled states and at the Fermi level can be too high."], "values": {"filled_shells": {"Y 4d": {"electrons_per_atom": 2.7, "centre_eV": -2.74, "lower_mark_eV": -5.4, "upper_mark_eV": -0.7}, "Ni 3d": {"electrons_per_atom": 8.9, "centre_eV": -1.81, "lower_mark_eV": -3.3, "upper_mark_eV": -0.6}, "Zn 3d": {"electrons_per_atom": 10.0, "centre_eV": -7.32, "lower_mark_eV": -7.4, "upper_mark_eV": -7.2}}, "states_at_the_fermi_level_per_eV_per_atom": 0.62, "mean_states_per_eV_per_atom_in_ranges_from_the_fermi_level": {"−1.5 to 0 eV": 1.82, "−0.3 to 0 eV": 0.74, "0 to 0.3 eV": 0.53, "0 to 1.5 eV": 0.53}, "shares_at_the_fermi_level_percent": {"Ni 3d": 82, "Y 4d": 5, "the rest": 13}, "states_at_the_fermi_level_per_eV_per_atom_of_its_element": {"Y 4d": 0.18, "Ni 3d": 0.76, "Zn 3d": 0.004}}, "structure": {"cell": {"a": 6.848}, "sites": [["Y", "4a", 0, 0, 0], ["Ni", "16e", 0.6234, 0.6234, 0.6234], ["Zn", "4c", 0.25, 0.25, 0.25]], "relaxed_in": "r²SCAN", "starting_structure": "a calculated one from the Alexandria database"}, "ground_state": {"method": "r²SCAN", "program": "our DFT code", "energy_above_hull_meV_per_atom": 16, "magnetic_order": "none"}, "notes_on_the_results": {"notes": ["Within 1.5 eV of the Fermi level the density of states, per eV and atom and averaged over about 0.1 eV, is highest (3.47) at −0.90 eV. It stays above half of that from −1.13 to −0.58 eV. Within 1.5 eV of the Fermi level it is lowest (0.37) at +0.40 eV.", "The remaining notes are on the crystal's structure and ground state.", "The crystal lies 16 meV per atom above another structure of this formula, one built by analogy with a form of TbNi₄Al, in space group Cmmm."]}, "run_times": {"this_property": ["Our DFT code, r²SCAN single point with density of states (6 atoms, 9×9×9 k-mesh, 17×17×17 k-mesh for the density of states): 33 s on 4 vCPUs (AMD EPYC)."]}}